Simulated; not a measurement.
{"subject": "InAlP₂ with Zn on 12.5% of the Al sites (1.4×10²¹ cm⁻³)", "series": ["Dopants on 12.5% of the Al sites of InAlP₂ (1.4×10²¹ cm⁻³)", "Zn on Al in InAlP₂"], "host": {"name": "InAlP₂", "space_group": "P-4m2", "conventional_vectors_ang": {"a": [0.0, -4.016, 0.0], "b": [4.016, 0.0, 0.0], "c": [0.0, 0.0, 5.694]}, "about": "Its lattice was relaxed beforehand in our DFT code, with r²SCAN. It's an ordered model of an alloy whose real crystals are usually disordered.", "conduction_edge_at": "M", "valence_edge_at": "Γ"}, "cell": {"about": "One neutral dopant in a periodic cell with the undoped lattice, so the dopants form an ordered array, all of them substitutional, with no pairs, clusters or compensating defects. It doesn't show whether so much can be dissolved, or how much of it would be active in a real sample. In particular, one neutral dopant can't form a negative DX centre by taking another's electron.", "formula": "In8Al7P16Zn", "nearest_dopants_apart_ang": 9.8, "vectors_ang": [[0.0, 8.033, 5.694], [8.033, 0.0, -5.694], [0.0, 8.033, -5.694]]}, "structure": {"method": "r²SCAN in VASP 6.6.1 (our patched build), on a k-mesh of 3×3×3, through Γ, with our own optimiser. PBEsol first relaxed 6 starts with no symmetry in a cell of 64 atoms: the dopant on its site, with its neighbours moved out or in, with a bond broken in either of two ways, and shaken. r²SCAN then relaxed the lowest few there, each with the symmetry that it nearly had, and the best once more with no symmetry and a bond stretched. The lowest, and up to three others that might be lower at this concentration, were then relaxed in this cell. A form with less symmetry is taken only if it's lower by about 0.03 eV. In r²SCAN, a dopant whose valence differs from the replaced atom's began with a moment, and unless one is given lost it, or was lower without it. A hybrid's own relaxation, which wasn't run, might trap a carrier that this leaves free.", "site": "Al site, beside 4 P", "point_group": "-42m", "keeps_the_site's_symmetry": true, "dopant's_move_ang": 0.0, "bonds_ang": ["P 2.392", "P 2.392", "P 2.392", "P 2.392"], "the_replaced_atom's_bonds_ang": ["P 2.389", "P 2.389", "P 2.389", "P 2.389"], "atoms_near_the_dopant_ang": ["Zn 0.000 0.000 0.000", "P -2.017 0.000 -1.286", "P 0.000 -2.017 1.286", "P 0.000 2.017 1.286", "P 2.017 0.000 -1.286", "In -2.014 -1.990 -2.833", "In 1.990 2.014 2.833", "In -2.014 1.990 -2.833", "In 2.014 -1.990 -2.833", "In -1.990 -2.014 2.833", "In 2.014 1.990 -2.833", "In -1.990 2.014 2.833", "In 1.990 -2.014 2.833", "Al 0.000 4.018 0.017", "Al 4.018 0.000 -0.017", "Al 0.000 -4.018 0.017", "Al -4.018 0.000 -0.017"]}, "lattice_strain": {"method": "r²SCAN in VASP 6.6.1 (our patched build): the doped cell's stress, less the undoped cell's and corrected for the plane waves' cutoff and the forces left on its atoms, over the host's stiffness. This is the strain that would free the cell, to first order, averaged over the dopant's orientations. It includes the free carriers' own effect. The bands below are at the undoped lattice, and the gap's further change is the undoped host's under this strain, in r²SCAN.", "known_error": "Against measured lattices, for 17 dopants in Si, Ge, diamond, GaAs, GaSb and two oxides, the median error in the strain over the dopants' density was 0.25 Å³, or 9%, with every sign right, which passed our check. In those oxides, Nb's in SrTiO₃ was 1% too large, and Sn's in In₂O₃ 37% too small. It has no layered host.", "mean_linear_strain_percent": -0.029, "by_axis_percent": {"across c": -0.065, "along c": 0.043}, "linear_strain_over_the_dopants'_density_ang3": -0.21, "gap's_further_change_eV": -0.005}, "bands": {"method": "Each method is a self-consistent run in VASP 6.6.1 (our patched build) on the structure above, with a Gaussian smearing of 0.08 eV and no spin–orbit coupling. Our own script unfolds its orbitals by projecting them on the host's Bloch states. A doped cell's band edge is where most of the weight of the host's edge state has gone, so the dopant's own states may lie in the gap beyond it. Where the dopant splits degenerate states, an edge or valley is the mean of those that fold onto one k-point of the cell. Changes are from the same cell with no dopant, and an edge's own shift is against the mean potential at the cores of the host's atoms beyond the dopant's neighbours. A share on an atom is that of the weight within all the atoms' spheres. Carriers count as free where over half of their orbital (or 35%, if that gives a whole number of them) lies on the host's few states nearest the edge, or nearly all on its nearest dozen, and the edge itself holds some. Two filled orbitals that share one such state evenly count as one. The plane waves reach 430 eV, with the PAW files Al_GW, In_d_GW, P_GW and Zn_GW. The undoped host's Fermi surface for that many carriers comes from fine k-meshes of its primitive cell, in the same method, at 0 K, and gives the rigid bands' values. The unfolded band's shift and slope at 4 pairs of k-points then give the values with the dopant, and those with the same carriers in a uniform background in its place. Those points lie away from the array's Bragg planes, on HSE06's surface for the nearest of 0.5, 1, 2 or 3 carriers in the cell. An ordered array also slows an orbital just by mixing in the host's states that it folds nearby, as a random alloy wouldn't. So the slope is divided by that which the same mixture of up to 14 of the nearest would have in the rigid bands. The Fermi level and the edges keep the array's repulsion between those states, except among nearly level ones, whose mean is taken. The optical mass is ne²/ε₀ωp², with ωp unscreened, so a measured plasma edge lies lower by about √ε∞. It has no enhancement by phonons. None of these functionals has the carriers' dynamical screening, which narrows a real doped crystal's gap, and only the hybrid has part of their exchange. The array folds host states near the valence edge onto each other, and the dopant's self-consistent potential mixes them. The scattering potential is the root-mean-square matrix element between those that first become nearly level, about 0.21 eV from the edge and 0.78 Å⁻¹ apart, times the cell's volume. Where a second band is nearly level at the same wavevector, the mean includes the element with it too, which may be zero by symmetry. In the Born approximation the rate of scattering between them goes as its square. It isn't a mobility, and says nothing of scattering between other states. It's left out where the dopant mixes them strongly with further levels.", "known_error": "The masses missed our check against measured plasma energies: for 10 pairs of host and dopant, HSE06's median error was 32%, and the meta-GGAs' 19 to 34%. In HSE06, Mo in In₂O₃ got no mass, and counts as a miss. P in Ge was within 1%, Sn in In₂O₃ about 10% too light, C in GaAs 45% too heavy, and Nb in SrTiO₃ 65% too light. Two labs' masses for Al in ZnO themselves differ by a factor of 1.8. The rise of the absorption edge, or of the Fermi level over the valence edge, missed our check: for 10 donors in oxides and GaN, HSE06's was always above the measured one, by a median of 0.24 eV, or 82%, and the meta-GGAs' by 0.23 to 0.29 eV. It had the right order in 39 of the 41 pairs of one lab's samples that differ by over 0.05 eV. The gap's narrowing by carriers missed our check: for Si in β-Ga₂O₃ and Zn in GaAs, HSE06 gave only about 12% of that inferred from measurements, and the meta-GGAs about 5%. In our tests on F in ZnO and Al in Si, a cutoff of 620 eV with finer grids moved the meta-GGAs' change of gap, Fermi level and mass by at most 1%. For Al in 54 atoms of Si, a finer k-mesh moved HSE06's by 3%, 1% and under 1%. The array's shape matters. For 147 dopants in two shapes of cell, scaled to one concentration, r²SCAN's change of gap differed by a median of 0.012 eV (28% of it), and for one in ten by over 0.04 eV, or more than its own size. Between two shapes of cell, for 120 donors and acceptors in r²SCAN, the dopant's effect on the Fermi level differed by a median of 0.006 eV (2% of its depth), and for one in ten by over 0.04 eV (9%). Its effect on the mass differed by under 4% of the mass for nine in ten.", "HSE06, a screened hybrid": {"k_mesh": "2×2×2, shifted off Γ", "spin": "It was run without spin.", "outcome": "Each dopant gives 1 free hole to the host's valence band, or 1.4×10²¹ cm⁻³.", "undoped_gap_eV": 2.265, "gap_change_eV": -0.03, "conduction_edge": {"shift_eV": 0.115, "weight_kept_percent": 98, "on_the_dopant_percent": 1.8}, "valence_edge": {"shift_eV": 0.146, "weight_kept_percent": 96, "on_the_dopant_percent": 2.1}, "next_valleys": [{"band": "conduction", "at": "0.21 of the way from Γ to Z", "from_the_edge_when_undoped_eV": 0.136, "change_eV": -0.023}, {"band": "conduction", "at": "R", "from_the_edge_when_undoped_eV": 0.327, "change_eV": -0.056}], "free_holes": {"with_the_dopant": {"fermi_level_below_the_valence_edge_eV": 0.271, "fermi_level_below_the_conduction_edge_eV": 2.505, "optical_mass_in_electron_masses": 0.638, "unscreened_plasma_energy_eV": 1.72}, "undoped_in_a_uniform_background": {"gap_change_eV": 0.011, "fermi_level_below_the_valence_edge_eV": 0.317, "optical_mass_in_electron_masses": 0.659, "unscreened_plasma_energy_eV": 1.69}, "undoped_with_rigid_bands": {"fermi_level_below_the_valence_edge_eV": 0.306, "optical_mass_in_electron_masses": 0.662, "optical_mass_by_axis": {"across c": 0.651, "along c": 0.685}, "unscreened_plasma_energy_eV": 1.68, "states_at_the_fermi_level_per_eV_cm3": 9e+21}}, "band_at_the_fermi_surface": {"slope_over_the_undoped_band's": 1.04, "at_each_pair_of_k_points": [0.93, 1.09, 1.06, 1.03], "with_only_the_seven_nearest_put_down_to_the_array": 1.03, "with_the_array's_own_slowing": 0.97, "weight_kept_percent": 78, "on_the_dopant_percent": 3.7, "mostly_in_its_shell": "d", "on_the_replaced_atom_when_undoped_percent": 0.7}, "scattering_potential_for_holes_eV_ang3": 58.0}, "r²SCAN, a meta-GGA": {"k_mesh": "6×6×6, shifted off Γ", "spin": "It was run without spin.", "outcome": "Each dopant gives 1 free hole to the host's valence band, or 1.4×10²¹ cm⁻³.", "undoped_gap_eV": 1.92, "gap_change_eV": -0.007, "conduction_edge": {"shift_eV": 0.125, "weight_kept_percent": 98, "on_the_dopant_percent": 1.8}, "valence_edge": {"shift_eV": 0.131, "weight_kept_percent": 95, "on_the_dopant_percent": 2.6}, "next_valleys": [{"band": "conduction", "at": "0.21 of the way from Γ to Z", "from_the_edge_when_undoped_eV": 0.134, "change_eV": -0.024}, {"band": "conduction", "at": "R", "from_the_edge_when_undoped_eV": 0.267, "change_eV": -0.055}], "free_holes": {"with_the_dopant": {"fermi_level_below_the_valence_edge_eV": 0.258, "fermi_level_below_the_conduction_edge_eV": 2.171, "optical_mass_in_electron_masses": 0.669, "unscreened_plasma_energy_eV": 1.67}, "undoped_in_a_uniform_background": {"gap_change_eV": 0.054, "fermi_level_below_the_valence_edge_eV": 0.293, "optical_mass_in_electron_masses": 0.697, "unscreened_plasma_energy_eV": 1.64}, "undoped_with_rigid_bands": {"fermi_level_below_the_valence_edge_eV": 0.297, "optical_mass_in_electron_masses": 0.688, "optical_mass_by_axis": {"across c": 0.674, "along c": 0.718}, "unscreened_plasma_energy_eV": 1.65, "states_at_the_fermi_level_per_eV_cm3": 9.4e+21}, "rigid_bands'_change_with_spin_orbit_coupling": {"fermi_level's_depth_eV": 0.026, "optical_mass_percent": 4}}, "band_at_the_fermi_surface": {"slope_over_the_undoped_band's": 1.03, "at_each_pair_of_k_points": [0.91, 1.08, 1.06, 1.02], "with_only_the_seven_nearest_put_down_to_the_array": 1.02, "with_the_array's_own_slowing": 0.96, "weight_kept_percent": 76, "on_the_dopant_percent": 4.5, "mostly_in_its_shell": "d", "on_the_replaced_atom_when_undoped_percent": 0.7}, "scattering_potential_for_holes_eV_ang3": 55.0}, "TASK, a meta-GGA made for band gaps": {"k_mesh": "6×6×6, shifted off Γ", "spin": "It was run without spin.", "outcome": "Each dopant gives 1 free hole to the host's valence band, or 1.4×10²¹ cm⁻³.", "undoped_gap_eV": 2.321, "gap_change_eV": -0.023, "conduction_edge": {"shift_eV": 0.122, "weight_kept_percent": 98, "on_the_dopant_percent": 1.0}, "valence_edge": {"shift_eV": 0.145, "weight_kept_percent": 95, "on_the_dopant_percent": 2.8}, "next_valleys": [{"band": "conduction", "at": "0.21 of the way from Γ to Z", "from_the_edge_when_undoped_eV": 0.366, "change_eV": -0.012}, {"band": "conduction", "at": "R", "from_the_edge_when_undoped_eV": 0.37, "change_eV": -0.045}], "free_holes": {"with_the_dopant": {"fermi_level_below_the_valence_edge_eV": 0.261, "fermi_level_below_the_conduction_edge_eV": 2.559, "optical_mass_in_electron_masses": 0.653, "unscreened_plasma_energy_eV": 1.69}, "undoped_in_a_uniform_background": {"gap_change_eV": 0.035, "fermi_level_below_the_valence_edge_eV": 0.303, "optical_mass_in_electron_masses": 0.678, "unscreened_plasma_energy_eV": 1.66}, "undoped_with_rigid_bands": {"fermi_level_below_the_valence_edge_eV": 0.307, "optical_mass_in_electron_masses": 0.671, "optical_mass_by_axis": {"across c": 0.656, "along c": 0.701}, "unscreened_plasma_energy_eV": 1.67, "states_at_the_fermi_level_per_eV_cm3": 9e+21}}, "band_at_the_fermi_surface": {"slope_over_the_undoped_band's": 1.03, "at_each_pair_of_k_points": [0.9, 1.08, 1.05, 1.02], "with_only_the_seven_nearest_put_down_to_the_array": 1.02, "with_the_array's_own_slowing": 0.95, "weight_kept_percent": 75, "on_the_dopant_percent": 4.8, "mostly_in_its_shell": "d", "on_the_replaced_atom_when_undoped_percent": 0.7}, "scattering_potential_for_holes_eV_ang3": 60.0, "notes": ["This method puts another state lowest at the conduction edge's k-point than the others do, so its edge and its change of gap are that state's."]}, "LAK, a meta-GGA made for gaps and bonding": {"k_mesh": "6×6×6, shifted off Γ", "spin": "It was run without spin.", "outcome": "Each dopant gives 1 free hole to the host's valence band, or 1.4×10²¹ cm⁻³.", "undoped_gap_eV": 2.325, "gap_change_eV": -0.014, "conduction_edge": {"shift_eV": 0.124, "weight_kept_percent": 98, "on_the_dopant_percent": 1.7}, "valence_edge": {"shift_eV": 0.139, "weight_kept_percent": 95, "on_the_dopant_percent": 2.8}, "next_valleys": [{"band": "conduction", "at": "0.21 of the way from Γ to Z", "from_the_edge_when_undoped_eV": 0.137, "change_eV": -0.016}, {"band": "conduction", "at": "R", "from_the_edge_when_undoped_eV": 0.324, "change_eV": -0.057}], "free_holes": {"with_the_dopant": {"fermi_level_below_the_valence_edge_eV": 0.238, "fermi_level_below_the_conduction_edge_eV": 2.548, "optical_mass_in_electron_masses": 0.71, "unscreened_plasma_energy_eV": 1.63}, "undoped_in_a_uniform_background": {"gap_change_eV": 0.048, "fermi_level_below_the_valence_edge_eV": 0.279, "optical_mass_in_electron_masses": 0.735, "unscreened_plasma_energy_eV": 1.6}, "undoped_with_rigid_bands": {"fermi_level_below_the_valence_edge_eV": 0.282, "optical_mass_in_electron_masses": 0.727, "optical_mass_by_axis": {"across c": 0.715, "along c": 0.752}, "unscreened_plasma_energy_eV": 1.61, "states_at_the_fermi_level_per_eV_cm3": 9.7e+21}}, "band_at_the_fermi_surface": {"slope_over_the_undoped_band's": 1.02, "at_each_pair_of_k_points": [0.9, 1.08, 1.05, 1.02], "with_only_the_seven_nearest_put_down_to_the_array": 1.01, "with_the_array's_own_slowing": 0.95, "weight_kept_percent": 74, "on_the_dopant_percent": 5.0, "mostly_in_its_shell": "d", "on_the_replaced_atom_when_undoped_percent": 0.7}, "scattering_potential_for_holes_eV_ang3": 57.0}, "agreement": "The methods agree on the number of free carriers. At the undoped lattice the gap narrows in HSE06, TASK and LAK, and changes by no more than 0.01 eV in r²SCAN. Against the rigid bands', the optical mass changes by no more than 8% in HSE06, r²SCAN, TASK and LAK."}, "run_times": ["PBEsol relaxation of a doped cell in VASP, 6 runs (64 atoms): 255 to 460 s each on 8 vCPUs (AMD EPYC, Intel Xeon).", "r²SCAN relaxation of a doped cell in VASP, 2 runs (64 atoms): 1,990 to 3,845 s each on 32 vCPUs (AMD EPYC).", "r²SCAN relaxation of a doped cell in VASP (32 atoms): 421 s on 16 vCPUs (AMD EPYC).", "r²SCAN bands of the doped cell in VASP (32 atoms): 520 s on 32 vCPUs (Intel Xeon).", "r²SCAN stress of the doped cell in VASP (32 atoms): 649 s on 16 vCPUs (AMD EPYC).", "r²SCAN stress of the undoped cell in VASP (32 atoms): 603 s on 32 vCPUs (AMD EPYC).", "r²SCAN bands of the undoped cell in VASP (32 atoms): 377 s on 32 vCPUs (AMD EPYC).", "r²SCAN bands of the undoped cell with carriers in a uniform background in VASP (32 atoms): 465 s on 32 vCPUs (Intel Xeon).", "TASK bands of the doped cell in VASP (32 atoms): 607 s on 32 vCPUs (AMD EPYC).", "TASK bands of the undoped cell in VASP (32 atoms): 457 s on 32 vCPUs (Intel Xeon).", "TASK bands of the undoped cell with carriers in a uniform background in VASP (32 atoms): 880 s on 32 vCPUs (Intel Xeon).", "LAK bands of the doped cell in VASP (32 atoms): 673 s on 32 vCPUs (Intel Xeon).", "LAK bands of the undoped cell in VASP (32 atoms): 827 s on 32 vCPUs (AMD EPYC).", "LAK bands of the undoped cell with carriers in a uniform background in VASP (32 atoms): 534 s on 32 vCPUs (AMD EPYC).", "HSE06 bands of the doped cell in VASP (32 atoms): 1,105 s on 32 vCPUs (AMD EPYC).", "HSE06 bands of the undoped cell in VASP (32 atoms): 1,481 s on 32 vCPUs (AMD EPYC).", "HSE06 bands of the undoped cell with carriers in a uniform background in VASP (32 atoms): 920 s on 32 vCPUs (Intel Xeon)."]}